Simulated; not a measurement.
{"formula": "CaPd3Ge", "space_group": "P4mm", "property": "Bader charges", "method": {"name": "r²SCAN, with Bader's analysis of the density", "program": "our DFT code", "known_error": "In our tests on over 100 crystals, our DFT code's and VASP's mean charges of an element differed by 0.01 e in the median, and by about 0.3 e at most, in perchlorates, where our DFT code's match a calculation with all the electrons."}, "notes": ["Sites are numbered by element in the order of the structure's list, and are given only where an element's atoms differ by 0.05 e or more.", "A Bader charge is not an oxidation state: in a salt it's usually smaller, and in an alloy it also counts how the atoms share the space.", "Our own script averages the atoms' charges, and gives any maximum of the density on a bond between two like atoms of a non-metal or metalloid to those atoms.", "Electrons between the atoms, as in an electride, count as an atom's unless the density has a maximum there."], "values": {"mean_charges_e": {"Ca": 1.45, "Pd": -0.55, "Ge": 0.19}, "charges_of_unlike_sites_e": {"Pd1": -0.75, "Pd2": -0.45}, "mean_basin_volumes_Å3": {"Ca": 13.6, "Pd": 20.7, "Ge": 16.9}}, "structure": {"cell": {"a": 4.103, "c": 5.508}, "sites": [["Ca", "1a", 0, 0, 0], ["Pd", "1b", 0.5, 0.5, 0.1428], ["Pd", "2c", 0.5, 0, 0.4747], ["Ge", "1b", 0.5, 0.5, 0.7152]], "relaxed_in": "r²SCAN", "starting_structure": "a calculated one, made by putting other elements into a structure from the Materials Project or the Crystallography Open Database and relaxing it with the learned potential PET-OMat"}, "ground_state": {"method": "r²SCAN", "program": "our DFT code", "energy_above_hull_meV_per_atom": 20, "magnetic_order": "none"}, "run_times": {"this_property": ["Our DFT code, r²SCAN single point with Bader charges (5 atoms, 864 k-points): 21 s on 4 vCPUs (AMD EPYC)."]}}